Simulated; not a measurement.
{"formula": "PtTeSe4", "space_group": "C2/m", "property": "point defect", "of": {"defect": "Te vacancy"}, "method": {"name": "r²SCAN+rVV10 supercell at one k-point, searched from several starting structures in PBEsol, corrected for its size, and set against HSE06's band edges", "program": "VASP 6.6.1, with our DFT code for the band edges and the permittivity, and pydefect 0.10.1 for the correction"}, "notes": ["The remaining notes are on the crystal's structure and ground state.", "Without spin–orbit coupling, a narrow gap in r²SCAN+rVV10 of a compound of Sb, Te, Hg or Tl can be too wide as well as too narrow."], "caution": "Some of these results are doubtful; see the notes after them.", "values": {"host_band_gap_eV": 0.43, "stable_charges": [0, -1, -2], "further_charges_may_be_stable": true, "transition_levels": [{"charges": "0/-1", "above_valence_band_eV": 0.05, "below_conduction_band_eV": 0.37}, {"charges": "-1/-2", "above_valence_band_eV": 0.34, "below_conduction_band_eV": 0.09}], "formation_energy_with_fermi_level_at_valence_band_top_eV": {"0": 1.24, "-1": 1.29, "-2": 1.63, "-3": 2.47, "-4": 2.92}, "formation_energy_with_fermi_level_in_mid_gap_eV": 1.08, "growth_for_these_energies": {"favours_the_defect": "most", "chemical_potentials_from_elements_at_0_K_eV": {"Te": -0.04}, "in_equilibrium_with": ["the phases into which the crystal would decompose, in its place", "elemental Se", "solid TeSe₂ from the Materials Project"]}, "opposite_growth": {"chemical_potentials_from_elements_at_0_K_eV": {"Te": -0.03}, "in_equilibrium_with": ["the phases into which the crystal would decompose, in its place", "solid TeSe₂ from the Materials Project", "solid Te₂Se from our own calculations"], "adds_to_formation_energy_eV": 0.02}, "unpaired_electrons": {"0": 0, "-1": 1, "-2": 0}}, "structure": {"cell": {"a": 12.075, "b": 3.797, "c": 6.588, "beta": 101.02}, "sites": [["Pt", "2a", 0, 0, 0], ["Te", "2d", 0, 0.5, 0.5], ["Se", "4i", 0.1329, 0, 0.3474], ["Se", "4i", 0.3791, 0, 0.0923]], "relaxed_in": "r²SCAN+rVV10", "starting_structure": "a calculated one from the Open Quantum Materials Database"}, "ground_state": {"method": "r²SCAN+rVV10", "program": "our DFT code", "energy_above_hull_meV_per_atom": 63, "magnetic_order": "none"}, "notes_on_the_results": {"notes": ["Charges from +2 to −4 were calculated, in a supercell of 48 atoms whose images lie 10.1 Å apart. There, at one mean-value k-point, away from Γ, VASP relaxed 44 defect structures with PBEsol, and then, with r²SCAN+rVV10, the best at each charge that the defect held. A relaxation stops, often at its first step in the second functional, once it is predicted to gain under 4 meV more in the first or 8 meV in the second, and that gain is counted. One that runs out of steps may have up to 50 meV left. The size correction (after Kumagai and Oba) uses a static permittivity of 13 to 63 by axis, from our DFT code's perturbation theory with r²SCAN. That functional gives this crystal a direct gap of only 0.40 eV, so the permittivity is a rough one, from a coarse k-mesh that avoids the points of high symmetry.", "Aligned by the mean electrostatic potential, HSE06's valence-band top lies 0.12 eV below r²SCAN+rVV10's, and its conduction-band bottom 0.20 eV above r²SCAN+rVV10's, whose gap is 0.11 eV with the supercell's settings. These values leave out spin–orbit coupling, which widens the ground state's gap by 0.02 eV. Unless it is said below, a deep level stays put while those edges move, so its depth changes by that edge's shift.", "At a charge of −2, its 6 nearest Se (at first 2.80 Å away) move by up to 0.5 Å outwards and 0.5 Å inwards, and two Se have formed a bond of 2.42 Å. At a charge of −1, with one unpaired electron and 67% of the atoms' spin on one Pt and one Se, one Se atom nearby moves 2.7 Å, into the empty site, and then has 4 Se at 2.60 to 2.71 Å. At a charge of 0, one Se atom nearby moves 2.6 Å, into the empty site, and then has 4 Se at 2.62 to 2.72 Å.", "At a charge of −4 it or the atoms near it can rearrange, but the best such structure that was found misses being stable by 0.43 eV where it comes nearest: its 6 nearest Se (at first 2.80 Å away) move by up to 0.1 Å outwards and 0.3 Å inwards.", "These energies put the crystal 63 meV per atom above its competing phases of other formulas, so it is taken as level with them, which narrows the chemical potentials' range or fixes them.", "At a charge of −2 or above, the vacancy's holes can bond the anions around it in many ways. So further starting structures brought those anions together, or moved one towards the empty site. The most promising new structures, if any, were also relaxed in r²SCAN+rVV10, and count where it finds them clearly lower. A still lower one isn't ruled out. That near the conduction-band bottom, and at so high a charge, (−1/−2) may not lie in the gap at all, given the error of the correction for the cell's size. Not every starting structure settled in the search for a distortion that traps a hole at a charge of −2, so a lower state at a charge of −1 may have been missed.", "With the Fermi level at the valence-band top, Pt on Te's site and a distant vacancy of Pt together cost 0.8 eV less, so there this vacancy may turn into such a pair.", "No growth is in equilibrium with so unstable a crystal. Its own atoms' chemical potentials are on average 0.06 eV higher than those that are used, and one element's may be many times that, which would shift the formation energies, but not the levels.", "At a charge of −3, where it isn't stable, the last carriers may be the band's own, which only so small a cell holds near the defect. The size correction reaches 1.9 eV, so the energy at a charge of −4 is less sure. The level (−1/−2) lies inside r²SCAN's own conduction band, and would leave the gap if it moved with that edge to HSE06's. At a charge of −1 and 0 it has in effect become Se on Te's site beside a vacancy of Se. No barrier to that change was calculated, so a plain vacancy may persist, with other levels. Only the nearest neighbours are listed, so longer bonds may be left out.", "The remaining notes are on the crystal's structure and ground state.", "The crystal's relaxation began in space group P-1 with 6 atoms in the primitive cell, and ended within 0.03 Å of the higher symmetry of space group C2/m."], "on_the_method": {"known_error": "This sort of defect wasn't checked systematically, but donors' levels deeper than 0.1 eV were 0.4 eV from measured ones on average, and anion vacancies' 0.6 eV; formation energies were 0.5 eV off for Schottky and Frenkel pairs, nearly all in halides, and a like calculation of neutral oxygen vacancies was 0.8 eV off."}}, "run_times": {"this_property": ["Our DFT code, r²SCAN single point, 2 runs (6 atoms): 6 s (72 k-points) and 15 s (288 k-points) on 4 vCPUs (AMD EPYC).", "Our DFT code, r²SCAN single point with band energies (6 atoms, 160 k-points, bands at 390 k-points): 10 s on 16 vCPUs (AMD EPYC).", "Our DFT code, r²SCAN single point with band energies, 2 runs (6 atoms, 160 k-points): 14 s (bands at 91 k-points) and 14 s (bands at 90 k-points) on 4 vCPUs (AMD EPYC).", "Our DFT code, HSE06 single point with band energies, 3 runs (6 atoms, 112 k-points): from 3.0 min (bands at 9 k-points) to 4.0 min (bands at 14 k-points) on 16 vCPUs (AMD EPYC), summing to 10 min.", "Our DFT code, HSE06 single point (6 atoms, 112 k-points): 87 s on 16 vCPUs (AMD EPYC).", "Our DFT code, r²SCAN single point with band energies (6 atoms, 128 k-points, bands at 4 k-points): 10 s on 4 vCPUs (AMD EPYC).", "Our DFT code, r²SCAN DFPT permittivity and Born charges with their ground state (6 atoms, 72 k-points): 91 s on 16 vCPUs (AMD EPYC).", "Our DFT code, r²SCAN DFPT Γ-point phonons with their ground state (6 atoms, 72 k-points): 4.5 min on 16 vCPUs (AMD EPYC).", "pydefect, finite-size charge corrections, 39 runs: 2 to 3 s each on 4 vCPUs, summing to 90 s.", "Its runs, timed or not, include those on the perfect crystal, and any on an element, but not those behind its hull of competing phases."]}}